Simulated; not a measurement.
{"formula": "Cu2AgAu2Zn2", "space_group": "C2/m", "property": "plasma frequency and Fermi velocity", "method": {"name": "r²SCAN", "program": "The DFT code and BoltzTraP2 26.3.1", "known_error": "In our tests on 28 metals, its plasma frequencies missed the measured ones by 13% in the median and were mostly too high, most of all in the magnets Fe and FeSn, at 1.7 and 2.6 times the measured."}, "notes": ["BoltzTraP2 interpolated the bands from 1513 irreducible k-points. The sums over the Fermi surface are at 300 K, without spin–orbit coupling. The plasma frequency is Drude's, unscreened. All electrons are taken to have one mean free path λ, which isn't calculated. Correlations that make electrons heavier are left out."], "values": {"plasma_frequency_eV": 7.48, "rms_fermi_velocity_1e5_m_per_s": 11.5, "resistivity_times_mean_free_path_1e-16_ohm_m2": 10.5, "lowest_plasma_frequency_eV": 6.59, "highest_plasma_frequency_eV": 8.08, "resistivity_times_mean_free_path_along_best_axis_1e-16_ohm_m2": 9.2, "resistivity_times_mean_free_path_along_worst_axis_1e-16_ohm_m2": 13.0}, "structure": {"cell": {"a": 8.76, "b": 3.78, "c": 6.296, "beta": 96.86}, "sites": [["Cu", "4i", 0.1313, 0, 0.4302], ["Ag", "2a", 0, 0, 0], ["Au", "4i", 0.2814, 0, 0.8238], ["Zn", "4i", 0.425, 0, 0.3046]], "relaxed_in": "r²SCAN", "starting_structure": "a calculated one from the Alexandria database"}, "ground_state": {"method": "r²SCAN", "program": "dft", "energy_above_hull_meV_per_atom": 41, "magnetic_order": "none"}, "notes_on_the_results": {"notes": ["The plasma frequency is 8.08 eV at 3° from a, 7.71 along b and 6.59 at 3° from the normal to the ab plane, with a root mean square of 7.48. On their own k-mesh, these sums have 0.24 states per eV and atom at the Fermi level.", "The resistivity times λ is 9.20 × 10⁻¹⁶ Ω m² at 2° from a, 10.0 along b and 13.0 at 2° from the normal to the ab plane, with a harmonic mean of 10.5."]}, "run_times": {"this_property": ["r²SCAN single point with band energies, 6 runs (7 atoms, 480 k-points): from 11 s (bands at 216 k-points) to 15 s (bands at 573 k-points) on 16 vCPUs (AMD EPYC), summing to 79 s.", "BoltzTraP2, band interpolation and Boltzmann transport, 3 runs (7 atoms): from 11 s (4 bands, 216 irreducible k-points) to 18 s (5 bands, 1,513 irreducible k-points) on 4 vCPUs (Intel Xeon), summing to 44 s.", "Together these used 24 vCPU-minutes."]}}